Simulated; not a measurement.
{"formula": "TaAs", "space_group": "I4_1md", "property": "Raman spectrum", "method": {"name": "harmonic modes at Γ, from force constants by perturbation theory in r²SCAN", "program": "Our DFT code, with our own scripts for the modes and their symmetries", "known_error": "In our tests on 8 metals, half of 23 measured Raman lines were met within 2.1%, but three were 13 to 15% off."}, "notes": ["The lines' areas aren't calculated.", "The k-points can move a metal's low modes far: in our tests a denser mesh raised one by half in one metal, and made a large imaginary one real in another.", "The values leave out spin–orbit coupling."], "caution": "Some of these results are doubtful; see the notes after them.", "values": {"lines_allowed_by_symmetry": 6, "strongest_line_cm-1": null, "strongest_line_percent_of_area": null, "strongest_line_efficiency_1e-9_per_cm_per_sr": null, "total_efficiency_1e-9_per_cm_per_sr": null, "lines": [{"frequency_cm-1": 125, "symmetry": "E", "kinetic_energy_and_motion": "Ta 79%, As 21%"}, {"frequency_cm-1": 169, "symmetry": "B1", "kinetic_energy_and_motion": "Ta 99%"}, {"frequency_cm-1": 228, "symmetry": "E", "kinetic_energy_and_motion": "As 73%, Ta 27%; stretches Ta–As"}, {"frequency_cm-1": 249, "symmetry": "E", "kinetic_energy_and_motion": "As 77%, Ta 23%; stretches Ta–As"}, {"frequency_cm-1": 250, "symmetry": "A1", "kinetic_energy_and_motion": "As 71%, Ta 29%; stretches Ta–As"}, {"frequency_cm-1": 259, "symmetry": "B1", "kinetic_energy_and_motion": "As 99%"}], "optical_modes_by_where_symmetry_allows_them": {"Raman": "2B1", "Raman and infrared": "A1 + 3E"}}, "structure": {"cell": {"a": 3.442, "c": 11.713}, "sites": [["Ta", "4a", 0, 0, 0], ["As", "4a", 0, 0, 0.4174]], "relaxed_in": "r²SCAN", "starting_structure": "a calculated one from the Materials Project"}, "measured": ["The measured highest Raman-active phonon that isn't an LO mode is 261 cm⁻¹, at room temperature, by polarised Raman scattering, on a single crystal (Liu et al., arXiv:1506.04509, 2015).", "A measured frequency includes anharmonicity, which a harmonic one leaves out, and a mode that the measurement doesn't see can lie higher."], "ground_state": {"method": "r²SCAN", "program": "our DFT code", "energy_above_hull_meV_per_atom": 0, "magnetic_order": "none"}, "notes_on_the_results": {"notes": ["In r²SCAN the crystal has no gap, so any laser would be in resonance.", "A separate calculation of its harmonic spectrum, by frozen waves, found no imaginary mode at its own wavevectors.", "The remaining notes are on the crystal's structure and ground state.", "Only estimates put some other structures of this formula higher, so one may still be lower. They rest partly on a stored DFT result in VASP's r²SCAN, shifted by a fit to the scale of our DFT code's r²SCAN, and partly on a structure that a learned potential relaxed, and DFT didn't.", "The ground state's bands, in r²SCAN, touch or overlap only slightly, and that functional can close a real gap."]}, "run_times": {"this_property": ["Our DFT code, r²SCAN DFPT Γ-point phonons with their ground state (4 atoms, 3,087 k-points): 3.0 min on 16 vCPUs (AMD EPYC)."]}}